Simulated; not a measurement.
{"series": "Core levels after adsorption of iPrOH on hydroxylated HfO₂", "what_changes": "its form and face", "about": "These values are gathered from the members' own records, and the series may have further members that aren't given here. A pair of members is compared in the methods that have both. The methods disagree on it if two put it in opposite orders, each by more than any stated margin, and it's otherwise too close to tell if one is within that margin. Signs are counted likewise. A percentage is null where the mean size is within the margin. Agreement between methods doesn't show that they're right.", "quantities": [{"quantity": "O 1s binding energy from the clean face's vacuum level, in eV", "methods_and_checks": ["Plane-wave PAW DFT in VASP 6.6.1, as the difference of total energies with and without a core hole, corrected on a surface for the hole's periodic images. Each functional takes the same structure, which r²SCAN+rVV10 in our DFT code relaxed, mostly from a learned potential's proposal. Each element's binding energies are tied to one measured line, so the functionals' agreement on their size shows little, and it's their changes between members that test them. The runs have a frozen core, and on our test molecules r²SCAN's 2p shifts of Al, Si, P and S were on average 6 to 7% larger than all-electron PySCF's, by up to 0.6 eV, and some metals' were off by as large a share or more. A small shift whose initial- and final-state parts nearly cancel can be off by a larger one. A member with unlike atoms of an element gives the sort that its note names. Unless the quantity names an element, that atom can be of another element from one member to the next, as the one that binds comes first. Outside metals each face has its own zero, its vacuum level, so a change of binding energy between faces includes that of their potentials, and spectra wouldn't show it as it stands. Members can differ in their site and coverage, and their own records have the known errors."], "members": [{"member": "hydroxylated monoclinic HfO₂(-111), with 2.3 terminal OH and 2.3 bridging OH per nm²", "note": "1s of O in iPrOH, bonded to H and C, and to Hf of the surface; its sort is unchecked against measurements", "r²SCAN": 537.62, "HSE06": 537.63, "PBEsol": 537.63}, {"member": "hydroxylated monoclinic HfO₂(001), with 7.6 bridging OH per nm²", "note": "1s of O in iPrOH, bonded to H and C, and to Hf of the surface; its sort is unchecked against measurements", "r²SCAN": 538.34, "HSE06": 538.37, "PBEsol": 538.33}, {"member": "amorphous HfO₂ with 6.7 OH per nm²", "note": "1s of O in iPrOH, bonded to H and C, and to Hf of the surface; its sort is unchecked against measurements", "r²SCAN": 537.83, "HSE06": 537.84, "PBEsol": 537.78}], "agreement": {"margin": 0.1, "all methods": {"on_each_member's_sign": {"agree": 3, "disagree": 0}, "on_each_pair's_order": {"agree": 3, "disagree": 0}}, "HSE06 against r²SCAN": {"on_each_member's_sign": {"agree": 3, "disagree": 0}, "on_each_pair's_order": {"agree": 3, "disagree": 0}, "mean_difference": 0.0167, "mean_absolute_difference_as_percent_of_the_mean_size": 0.0, "mean_absolute_difference_in_changes_between_members_as_percent_of_their_mean_size": 2.8}, "PBEsol against r²SCAN": {"on_each_member's_sign": {"agree": 3, "disagree": 0}, "on_each_pair's_order": {"agree": 3, "disagree": 0}, "mean_difference": -0.0167, "mean_absolute_difference_as_percent_of_the_mean_size": 0.0, "mean_absolute_difference_in_changes_between_members_as_percent_of_their_mean_size": 8.3}}}, {"quantity": "shift from free iPrOH's O bonded to H and C, in eV", "methods_and_checks": ["Plane-wave PAW DFT in VASP 6.6.1, as the difference of total energies with and without a core hole, corrected on a surface for the hole's periodic images. Each functional takes the same structure, which r²SCAN+rVV10 in our DFT code relaxed, mostly from a learned potential's proposal. Each element's binding energies are tied to one measured line, so the functionals' agreement on their size shows little, and it's their changes between members that test them. The runs have a frozen core, and on our test molecules r²SCAN's 2p shifts of Al, Si, P and S were on average 6 to 7% larger than all-electron PySCF's, by up to 0.6 eV, and some metals' were off by as large a share or more. A small shift whose initial- and final-state parts nearly cancel can be off by a larger one. A member with unlike atoms of an element gives the sort that its note names. Unless the quantity names an element, that atom can be of another element from one member to the next, as the one that binds comes first. Outside metals each face has its own zero, its vacuum level, so a change of binding energy between faces includes that of their potentials, and spectra wouldn't show it as it stands. Members can differ in their site and coverage, and their own records have the known errors."], "members": [{"member": "hydroxylated monoclinic HfO₂(-111), with 2.3 terminal OH and 2.3 bridging OH per nm²", "note": "1s of O in iPrOH, bonded to H and C, and to Hf of the surface; counted from free iPrOH's O bonded to H and C; its sort is unchecked against measurements", "r²SCAN": -0.87, "HSE06": -0.86, "PBEsol": -0.93}, {"member": "hydroxylated monoclinic HfO₂(001), with 7.6 bridging OH per nm²", "note": "1s of O in iPrOH, bonded to H and C, and to Hf of the surface; counted from free iPrOH's O bonded to H and C; its sort is unchecked against measurements", "r²SCAN": -0.16, "HSE06": -0.12, "PBEsol": -0.23}, {"member": "amorphous HfO₂ with 6.7 OH per nm²", "note": "1s of O in iPrOH, bonded to H and C, and to Hf of the surface; counted from free iPrOH's O bonded to H and C; its sort is unchecked against measurements", "r²SCAN": -0.67, "HSE06": -0.65, "PBEsol": -0.78}], "agreement": {"margin": 0.1, "all methods": {"on_each_member's_sign": {"agree": 3, "disagree": 0}, "on_each_pair's_order": {"agree": 3, "disagree": 0}}, "HSE06 against r²SCAN": {"on_each_member's_sign": {"agree": 3, "disagree": 0}, "on_each_pair's_order": {"agree": 3, "disagree": 0}, "mean_difference": 0.0233, "mean_absolute_difference_as_percent_of_the_mean_size": 4.1, "mean_absolute_difference_in_changes_between_members_as_percent_of_their_mean_size": 4.2}, "PBEsol against r²SCAN": {"on_each_member's_sign": {"agree": 3, "disagree": 0}, "on_each_pair's_order": {"agree": 3, "disagree": 0}, "mean_difference": -0.08, "mean_absolute_difference_as_percent_of_the_mean_size": 14.1, "mean_absolute_difference_in_changes_between_members_as_percent_of_their_mean_size": 7.0}}}, {"quantity": "C 1s binding energy from the clean face's vacuum level, in eV", "methods_and_checks": ["Plane-wave PAW DFT in VASP 6.6.1, as the difference of total energies with and without a core hole, corrected on a surface for the hole's periodic images. Each functional takes the same structure, which r²SCAN+rVV10 in our DFT code relaxed, mostly from a learned potential's proposal. Each element's binding energies are tied to one measured line, so the functionals' agreement on their size shows little, and it's their changes between members that test them. The runs have a frozen core, and on our test molecules r²SCAN's 2p shifts of Al, Si, P and S were on average 6 to 7% larger than all-electron PySCF's, by up to 0.6 eV, and some metals' were off by as large a share or more. A small shift whose initial- and final-state parts nearly cancel can be off by a larger one. A member with unlike atoms of an element gives the sort that its note names. Unless the quantity names an element, that atom can be of another element from one member to the next, as the one that binds comes first. Outside metals each face has its own zero, its vacuum level, so a change of binding energy between faces includes that of their potentials, and spectra wouldn't show it as it stands. Members can differ in their site and coverage, and their own records have the known errors."], "members": [{"member": "hydroxylated monoclinic HfO₂(-111), with 2.3 terminal OH and 2.3 bridging OH per nm²", "note": "1s of C in iPrOH, bonded to H, O and 2 C; its sort is unchecked against measurements", "r²SCAN": 291.67, "HSE06": 291.75, "PBEsol": 291.65}, {"member": "hydroxylated monoclinic HfO₂(001), with 7.6 bridging OH per nm²", "note": "1s of C in iPrOH, bonded to H, O and 2 C; its sort is unchecked against measurements", "r²SCAN": 292.09, "HSE06": 292.19, "PBEsol": 292.05}, {"member": "amorphous HfO₂ with 6.7 OH per nm²", "note": "1s of C in iPrOH, bonded to H, O and 2 C; its sort is unchecked against measurements", "r²SCAN": 291.36, "HSE06": 291.46, "PBEsol": 291.29}], "agreement": {"margin": 0.1, "all methods": {"on_each_member's_sign": {"agree": 3, "disagree": 0}, "on_each_pair's_order": {"agree": 3, "disagree": 0}}, "HSE06 against r²SCAN": {"on_each_member's_sign": {"agree": 3, "disagree": 0}, "on_each_pair's_order": {"agree": 3, "disagree": 0}, "mean_difference": 0.0933, "mean_absolute_difference_as_percent_of_the_mean_size": 0.0, "mean_absolute_difference_in_changes_between_members_as_percent_of_their_mean_size": 2.7}, "PBEsol against r²SCAN": {"on_each_member's_sign": {"agree": 3, "disagree": 0}, "on_each_pair's_order": {"agree": 3, "disagree": 0}, "mean_difference": -0.0433, "mean_absolute_difference_as_percent_of_the_mean_size": 0.0, "mean_absolute_difference_in_changes_between_members_as_percent_of_their_mean_size": 6.8}}}, {"quantity": "shift from free iPrOH's C bonded to H, O and 2 C, in eV", "methods_and_checks": ["Plane-wave PAW DFT in VASP 6.6.1, as the difference of total energies with and without a core hole, corrected on a surface for the hole's periodic images. Each functional takes the same structure, which r²SCAN+rVV10 in our DFT code relaxed, mostly from a learned potential's proposal. Each element's binding energies are tied to one measured line, so the functionals' agreement on their size shows little, and it's their changes between members that test them. The runs have a frozen core, and on our test molecules r²SCAN's 2p shifts of Al, Si, P and S were on average 6 to 7% larger than all-electron PySCF's, by up to 0.6 eV, and some metals' were off by as large a share or more. A small shift whose initial- and final-state parts nearly cancel can be off by a larger one. A member with unlike atoms of an element gives the sort that its note names. Unless the quantity names an element, that atom can be of another element from one member to the next, as the one that binds comes first. Outside metals each face has its own zero, its vacuum level, so a change of binding energy between faces includes that of their potentials, and spectra wouldn't show it as it stands. Members can differ in their site and coverage, and their own records have the known errors."], "members": [{"member": "hydroxylated monoclinic HfO₂(-111), with 2.3 terminal OH and 2.3 bridging OH per nm²", "note": "1s of C in iPrOH, bonded to H, O and 2 C; counted from free iPrOH's C bonded to H, O and 2 C; its sort is unchecked against measurements", "r²SCAN": -0.58, "HSE06": -0.55, "PBEsol": -0.66}, {"member": "hydroxylated monoclinic HfO₂(001), with 7.6 bridging OH per nm²", "note": "1s of C in iPrOH, bonded to H, O and 2 C; counted from free iPrOH's C bonded to H, O and 2 C; its sort is unchecked against measurements", "r²SCAN": -0.16, "HSE06": -0.12, "PBEsol": -0.25}, {"member": "amorphous HfO₂ with 6.7 OH per nm²", "note": "1s of C in iPrOH, bonded to H, O and 2 C; counted from free iPrOH's C bonded to H, O and 2 C; its sort is unchecked against measurements", "r²SCAN": -0.89, "HSE06": -0.85, "PBEsol": -1.01}], "agreement": {"margin": 0.1, "all methods": {"on_each_member's_sign": {"agree": 3, "disagree": 0}, "on_each_pair's_order": {"agree": 3, "disagree": 0}}, "HSE06 against r²SCAN": {"on_each_member's_sign": {"agree": 3, "disagree": 0}, "on_each_pair's_order": {"agree": 3, "disagree": 0}, "mean_difference": 0.0367, "mean_absolute_difference_as_percent_of_the_mean_size": 6.7, "mean_absolute_difference_in_changes_between_members_as_percent_of_their_mean_size": 1.4}, "PBEsol against r²SCAN": {"on_each_member's_sign": {"agree": 3, "disagree": 0}, "on_each_pair's_order": {"agree": 3, "disagree": 0}, "mean_difference": -0.0967, "mean_absolute_difference_as_percent_of_the_mean_size": 17.8, "mean_absolute_difference_in_changes_between_members_as_percent_of_their_mean_size": 5.5}}}, {"quantity": "shift from free iPrOH's C bonded to 3 H and C, in eV", "methods_and_checks": ["Plane-wave PAW DFT in VASP 6.6.1, as the difference of total energies with and without a core hole, corrected on a surface for the hole's periodic images. Each functional takes the same structure, which r²SCAN+rVV10 in our DFT code relaxed, mostly from a learned potential's proposal. Each element's binding energies are tied to one measured line, so the functionals' agreement on their size shows little, and it's their changes between members that test them. The runs have a frozen core, and on our test molecules r²SCAN's 2p shifts of Al, Si, P and S were on average 6 to 7% larger than all-electron PySCF's, by up to 0.6 eV, and some metals' were off by as large a share or more. A small shift whose initial- and final-state parts nearly cancel can be off by a larger one. A member with unlike atoms of an element gives the sort that its note names. Unless the quantity names an element, that atom can be of another element from one member to the next, as the one that binds comes first. Outside metals each face has its own zero, its vacuum level, so a change of binding energy between faces includes that of their potentials, and spectra wouldn't show it as it stands. Members can differ in their site and coverage, and their own records have the known errors."], "members": [{"member": "hydroxylated monoclinic HfO₂(-111), with 2.3 terminal OH and 2.3 bridging OH per nm²", "note": "1s of C in iPrOH, bonded to 3 H and C; counted from free iPrOH's C bonded to 3 H and C (the mean of 2 such atoms, at 290.64 eV in r²SCAN, which lie from 290.56 to 290.73); its sort is unchecked against measurements", "r²SCAN": -0.45, "HSE06": -0.43, "PBEsol": -0.51}, {"member": "hydroxylated monoclinic HfO₂(001), with 7.6 bridging OH per nm²", "note": "1s of C in iPrOH, bonded to 3 H and C; counted from free iPrOH's C bonded to 3 H and C (the mean of 2 such atoms, at 290.64 eV in r²SCAN, which lie from 290.56 to 290.73); its sort is unchecked against measurements", "r²SCAN": -0.15, "HSE06": -0.12, "PBEsol": -0.23}, {"member": "amorphous HfO₂ with 6.7 OH per nm²", "note": "1s of C in iPrOH, bonded to 3 H and C; the mean of 1 at -1.01 and 1 at -0.85 in r²SCAN; counted from free iPrOH's C bonded to 3 H and C and free iPrOH's C bonded to 3 H and C (the one at 290.73 eV in r²SCAN, 1.52 Å from its heavy neighbour); its sort is unchecked against measurements", "r²SCAN": -0.93, "HSE06": -0.91, "PBEsol": -1.03}], "agreement": {"margin": 0.1, "all methods": {"on_each_member's_sign": {"agree": 3, "disagree": 0}, "on_each_pair's_order": {"agree": 3, "disagree": 0}}, "HSE06 against r²SCAN": {"on_each_member's_sign": {"agree": 3, "disagree": 0}, "on_each_pair's_order": {"agree": 3, "disagree": 0}, "mean_difference": 0.0233, "mean_absolute_difference_as_percent_of_the_mean_size": 4.6, "mean_absolute_difference_in_changes_between_members_as_percent_of_their_mean_size": 1.3}, "PBEsol against r²SCAN": {"on_each_member's_sign": {"agree": 3, "disagree": 0}, "on_each_pair's_order": {"agree": 3, "disagree": 0}, "mean_difference": -0.08, "mean_absolute_difference_as_percent_of_the_mean_size": 15.7, "mean_absolute_difference_in_changes_between_members_as_percent_of_their_mean_size": 5.1}}}, {"quantity": "shift from the substrate's own line, of a surface atom that the species has changed, in eV", "methods_and_checks": ["Plane-wave PAW DFT in VASP 6.6.1, as the difference of total energies with and without a core hole, corrected on a surface for the hole's periodic images. Each functional takes the same structure, which r²SCAN+rVV10 in our DFT code relaxed, mostly from a learned potential's proposal. Each element's binding energies are tied to one measured line, so the functionals' agreement on their size shows little, and it's their changes between members that test them. The runs have a frozen core, and on our test molecules r²SCAN's 2p shifts of Al, Si, P and S were on average 6 to 7% larger than all-electron PySCF's, by up to 0.6 eV, and some metals' were off by as large a share or more. A small shift whose initial- and final-state parts nearly cancel can be off by a larger one. A member with unlike atoms of an element gives the sort that its note names. Unless the quantity names an element, that atom can be of another element from one member to the next, as the one that binds comes first. Outside metals each face has its own zero, its vacuum level, so a change of binding energy between faces includes that of their potentials, and spectra wouldn't show it as it stands. Members can differ in their site and coverage, and their own records have the known errors."], "members": [{"member": "hydroxylated monoclinic HfO₂(-111), with 2.3 terminal OH and 2.3 bridging OH per nm²", "note": "4f7/2 of surface Hf bonded to 6 O, and to O of the species; its sort is unchecked against measurements", "r²SCAN": 0.16, "HSE06": 0.18, "PBEsol": 0.15}, {"member": "hydroxylated monoclinic HfO₂(001), with 7.6 bridging OH per nm²", "note": "4f7/2 of surface Hf bonded to 6 O, and to O of the species; its sort is unchecked against measurements", "r²SCAN": 0.04, "HSE06": 0.05, "PBEsol": 0.05}, {"member": "amorphous HfO₂ with 6.7 OH per nm²", "note": "4f7/2 of surface Hf bonded to 6 O, and to O of the species; its sort is unchecked against measurements", "r²SCAN": 0.28, "HSE06": 0.3, "PBEsol": 0.25}], "agreement": {"margin": 0.1, "all methods": {"on_each_member's_sign": {"agree": 2, "disagree": 0, "too_close_to_tell": 1}, "on_each_pair's_order": {"agree": 1, "disagree": 0, "too_close_to_tell": 2}}, "HSE06 against r²SCAN": {"on_each_member's_sign": {"agree": 2, "disagree": 0, "too_close_to_tell": 1}, "on_each_pair's_order": {"agree": 3, "disagree": 0}, "mean_difference": 0.0167, "mean_absolute_difference_as_percent_of_the_mean_size": 10.4, "mean_absolute_difference_in_changes_between_members_as_percent_of_their_mean_size": 4.2}, "PBEsol against r²SCAN": {"on_each_member's_sign": {"agree": 2, "disagree": 0, "too_close_to_tell": 1}, "on_each_pair's_order": {"agree": 1, "disagree": 0, "too_close_to_tell": 2}, "mean_difference": -0.01, "mean_absolute_difference_as_percent_of_the_mean_size": 10.4, "mean_absolute_difference_in_changes_between_members_as_percent_of_their_mean_size": 16.7}}}]}